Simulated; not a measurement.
{"formula": "Ti2PtC", "space_group": "R-3m", "property": "relaxed structure and formation energy", "method": {"name": "r²SCAN", "program": "dft", "known_error": "On alloys and other crystals with few anions or none in our tests, it missed measured formation enthalpies by 0.05 eV per atom and volumes by 1.5% on average. Its competing phases and elements may have used any of our builds. Put on one zero, their energies agreed within 0.13 meV per atom in nine of ten, but about one magnetic run in fifty ended in another state."}, "notes": ["A learned potential took the relaxation's first steps, and DFT finished it. No distortion of lower symmetry was looked for, except any that an order of spins or orbitals brings, so the crystal may be unstable against one.", "The values with spin–orbit coupling rest on a further run, with no atom moved. All the others leave it out.", "The hull is built from a list of measured and predicted phases of these elements, in the same method. Most of those were relaxed by a learned potential and then loosely by DFT, which in a few left the potential's cell as it was.", "In our tests the cohesive energies of 22 transition metals missed by 0.4 eV per atom on average, and a compound carries its elements' errors in proportion.", "The states at the Fermi level are averaged over about 0.1 eV.", "The formation energy is relative to ω-Ti (lower in r²SCAN than its usual form), fcc Pt and graphite.", "Our list of phases has no other structure of this formula, so none was compared."], "values": {"formation_energy_eV_per_atom": -0.908, "energy_above_hull_meV_per_atom": 90, "cohesive_energy_eV_per_atom": 6.57, "band_gap_eV": 0.0, "states_at_fermi_level_per_eV_per_atom": 0.59, "unenhanced_sommerfeld_coefficient_mJ_per_K2_per_mol_of_atoms": 1.39, "density_g_per_cm3": 9.61, "volume_Å3_per_atom": 13.08, "magnetic_order": "none", "formation_energy_with_spin_orbit_eV_per_atom": -0.901, "band_gap_with_spin_orbit_eV": 0.0, "states_at_fermi_level_with_spin_orbit_per_eV_per_atom": 0.57, "dimensions_of_bonding": 3, "is_polar": false, "nearest_neighbours_Å": {"Ti–C": 2.1, "Ti–Pt": 2.77}, "neighbours": {"Ti": "3 C at 2.10 Å, 3 Pt at 2.77 Å and 9 Ti (3 at 2.96 and 6 at 2.99 Å)", "Pt": "6 Ti at 2.77 Å and 6 Pt at 2.99 Å [cuboctahedron]", "C": "6 Ti at 2.10 Å [CTi₆ octahedron]"}, "lowest_mixture_of_other_formulas": [{"formula": "Ti6C5", "space_group": "C2/m", "share_of_atoms": 0.55, "formation_energy_eV_per_atom": -0.984, "structure_is_from": "Alexandria"}, {"formula": "TiPt", "space_group": "P2_1/m", "share_of_atoms": 0.25, "formation_energy_eV_per_atom": -1.005, "structure_is_by_analogy": true}, {"formula": "Ti3Pt5", "space_group": "Ibam", "share_of_atoms": 0.2, "formation_energy_eV_per_atom": -1.021, "structure_is_from": "the Materials Project"}], "energy_above_that_mixture_meV_per_atom": 90}, "structure": {"cell": {"a": 2.994, "c": 20.214}, "sites": [["Ti", "6c", 0, 0, 0.2261], ["Pt", "3a", 0, 0, 0], ["C", "3b", 0, 0, 0.5]], "relaxed_in": "r²SCAN", "before_relaxation": {"source": "a calculated one from the Alexandria database", "space_group": "R-3m", "cell": {"a": 3.005, "c": 20.335}, "sites": [["Ti", "6c", 0, 0, 0.2258], ["Pt", "3a", 0, 0, 0], ["C", "3b", 0, 0, 0.5]]}}, "notes_on_the_results": {"notes": ["Through its 3 C, Ti shares edges with 3 Ti, and corners with 9 Ti (Ti–C–Ti 91 to 180°). That count leaves out Pt.", "No lower state came from starting with parallel or opposed spins."]}, "run_times": {"relaxation_and_ground_state": ["The learned potential PET-MAD, first guess at the structure, which DFT may not use (4 atoms): 10 s on 4 vCPUs (Intel Xeon).", "r²SCAN single point, 9 runs: from 5 s (4 atoms, 722 k-points, light settings) to 13 s (8 atoms, 361 k-points, spin-polarised, light settings) on 4 vCPUs (AMD EPYC), summing to 78 s.", "r²SCAN single point, 2 runs (8 atoms, 392 k-points, spin-polarised, light settings): 9 to 11 s each on 16 vCPUs (AMD EPYC).", "r²SCAN relaxation (4 atoms, 784 k-points, 6 steps): 7 s on 4 vCPUs (AMD EPYC).", "r²SCAN relaxation (4 atoms, 5,324 k-points, 5 steps): 11 s on 16 vCPUs (AMD EPYC).", "r²SCAN single point with band energies (4 atoms, 1,024 k-points, bands at 438 k-points): 6 s on 4 vCPUs (AMD EPYC).", "r²SCAN single point with density of states (4 atoms, 3,200 k-points): 14 s on 4 vCPUs (AMD EPYC).", "r²SCAN+SOC single point with density of states (4 atoms, 3,200 k-points): 13 s on 16 vCPUs (AMD EPYC).", "Together these used 19 vCPU-minutes."]}}